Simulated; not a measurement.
{"series": "Ions by the loss of NH2 from SnHₙ(NH2)2, in the gas", "what_changes": "the number of H ligands, n", "about": "These values are gathered from the members' own records, and the series may have further members that aren't given here. A pair of members is compared in the methods that have both. The methods disagree on it if two put it in opposite orders, each by more than any stated margin, and it's otherwise too close to tell if one is within that margin. Signs are counted likewise. A percentage is null where the mean size is within the margin. Agreement between methods doesn't show that they're right.", "quantities": [{"quantity": "the threshold at 0 K of dissociative attachment, with the electron on what is lost, in eV", "methods_and_checks": ["A threshold is the least energy that an electron has to bring for the parts at rest, with no barrier or resonance calculated, and a negative one means that the step gives out energy. Single points in PySCF, in a triple-zeta basis with diffuse functions (quadruple zeta for CCSD(T)), on ωB97X-D3(BJ) structures, with a shared spin–orbit shift and, unless the value is vertical, zero-point energy. A member may never have been made. Each ion has the lowest form that any start reached. Other isomers weren't searched for, and may lie lower. Thresholds of attachment aren't checked against measurements."], "members": [{"member": "e⁻ + Sn(NH2)2 → Sn(NH2) + NH2⁻", "ωB97M-V": 2.55, "PBE0-D3(BJ)": 2.58, "r²SCAN-D4": 2.55, "B2GP-PLYP-D3(BJ)": 2.56, "CCSD(T)": 2.51}, {"member": "e⁻ + SnH(NH2)2 → SnH(NH2) + NH2⁻", "ωB97M-V": 0.9, "PBE0-D3(BJ)": 1.05, "r²SCAN-D4": 1.07, "B2GP-PLYP-D3(BJ)": 0.87, "CCSD(T)": 0.82}, {"member": "e⁻ + SnH2(NH2)2 → SnH2(NH2) + NH2⁻", "ωB97M-V": 2.46, "PBE0-D3(BJ)": 2.45, "r²SCAN-D4": 2.33, "B2GP-PLYP-D3(BJ)": 2.46, "CCSD(T)": 2.46}], "agreement": {"margin": 0.05, "all methods": {"on_each_member's_sign": {"agree": 3, "disagree": 0}, "on_each_pair's_order": {"agree": 2, "disagree": 0, "too_close_to_tell": 1}}, "PBE0-D3(BJ) against ωB97M-V": {"on_each_member's_sign": {"agree": 3, "disagree": 0}, "on_each_pair's_order": {"agree": 3, "disagree": 0}, "mean_difference": 0.0567, "mean_absolute_difference_as_percent_of_the_mean_size": 3.2, "mean_absolute_difference_in_changes_between_members_as_percent_of_their_mean_size": 9.7}, "r²SCAN-D4 against ωB97M-V": {"on_each_member's_sign": {"agree": 3, "disagree": 0}, "on_each_pair's_order": {"agree": 3, "disagree": 0}, "mean_difference": 0.0133, "mean_absolute_difference_as_percent_of_the_mean_size": 5.1, "mean_absolute_difference_in_changes_between_members_as_percent_of_their_mean_size": 18.2}, "B2GP-PLYP-D3(BJ) against ωB97M-V": {"on_each_member's_sign": {"agree": 3, "disagree": 0}, "on_each_pair's_order": {"agree": 3, "disagree": 0}, "mean_difference": -0.00667, "mean_absolute_difference_as_percent_of_the_mean_size": 0.7, "mean_absolute_difference_in_changes_between_members_as_percent_of_their_mean_size": 2.4}, "CCSD(T) against ωB97M-V": {"on_each_member's_sign": {"agree": 3, "disagree": 0}, "on_each_pair's_order": {"agree": 2, "disagree": 0, "too_close_to_tell": 1}, "mean_difference": -0.04, "mean_absolute_difference_as_percent_of_the_mean_size": 2.0, "mean_absolute_difference_in_changes_between_members_as_percent_of_their_mean_size": 4.8}}}, {"quantity": "the threshold at 0 K of dissociative ionisation, in eV", "methods_and_checks": ["A threshold is the least energy that an electron has to bring for the parts at rest, with no barrier or resonance calculated, and a negative one means that the step gives out energy. Single points in PySCF, in a triple-zeta basis with diffuse functions (quadruple zeta for CCSD(T)), on ωB97X-D3(BJ) structures, with a shared spin–orbit shift and, unless the value is vertical, zero-point energy. A member may never have been made. Each ion has the lowest form that any start reached. Other isomers weren't searched for, and may lie lower. The check that follows covers only the members that are marked as within it. On 16 measured thresholds of dissociative ionisation (of halomethanes, three hydrides and three carbonyls), ωB97M-V is off by a mean of 0.25 eV (2.1%), which passes the limit of 3% that was set beforehand, as do its trends."], "members": [{"member": "e⁻ + Sn(NH2)2 → Sn(NH2)⁺ + NH2 + 2 e⁻", "ωB97M-V": 9.8, "PBE0-D3(BJ)": 9.75, "r²SCAN-D4": 9.78, "B2GP-PLYP-D3(BJ)": 9.77, "CCSD(T)": 9.84}, {"member": "e⁻ + SnH(NH2)2 → SnH(NH2)⁺ + NH2 + 2 e⁻", "ωB97M-V": 10.06, "PBE0-D3(BJ)": 10.01, "r²SCAN-D4": 10.01, "B2GP-PLYP-D3(BJ)": 10.0, "CCSD(T)": 10.09}, {"member": "e⁻ + SnH2(NH2)2 → SnH2(NH2)⁺ + NH2 + 2 e⁻", "ωB97M-V": 10.03, "PBE0-D3(BJ)": 9.94, "r²SCAN-D4": 9.91, "B2GP-PLYP-D3(BJ)": 9.99, "CCSD(T)": 10.09}], "agreement": {"margin": 0.05, "all methods": {"on_each_member's_sign": {"agree": 3, "disagree": 0}, "on_each_pair's_order": {"agree": 2, "disagree": 0, "too_close_to_tell": 1}}, "PBE0-D3(BJ) against ωB97M-V": {"on_each_member's_sign": {"agree": 3, "disagree": 0}, "on_each_pair's_order": {"agree": 2, "disagree": 0, "too_close_to_tell": 1}, "mean_difference": -0.0633, "mean_absolute_difference_as_percent_of_the_mean_size": 0.6, "mean_absolute_difference_in_changes_between_members_as_percent_of_their_mean_size": 15.4}, "r²SCAN-D4 against ωB97M-V": {"on_each_member's_sign": {"agree": 3, "disagree": 0}, "on_each_pair's_order": {"agree": 2, "disagree": 0, "too_close_to_tell": 1}, "mean_difference": -0.0633, "mean_absolute_difference_as_percent_of_the_mean_size": 0.6, "mean_absolute_difference_in_changes_between_members_as_percent_of_their_mean_size": 38.5}, "B2GP-PLYP-D3(BJ) against ωB97M-V": {"on_each_member's_sign": {"agree": 3, "disagree": 0}, "on_each_pair's_order": {"agree": 2, "disagree": 0, "too_close_to_tell": 1}, "mean_difference": -0.0433, "mean_absolute_difference_as_percent_of_the_mean_size": 0.4, "mean_absolute_difference_in_changes_between_members_as_percent_of_their_mean_size": 11.5}, "CCSD(T) against ωB97M-V": {"on_each_member's_sign": {"agree": 3, "disagree": 0}, "on_each_pair's_order": {"agree": 2, "disagree": 0, "too_close_to_tell": 1}, "mean_difference": 0.0433, "mean_absolute_difference_as_percent_of_the_mean_size": 0.4, "mean_absolute_difference_in_changes_between_members_as_percent_of_their_mean_size": 11.5}}}, {"quantity": "the threshold at 0 K of dissociative attachment, with the electron on what remains, in eV", "methods_and_checks": ["A threshold is the least energy that an electron has to bring for the parts at rest, with no barrier or resonance calculated, and a negative one means that the step gives out energy. Single points in PySCF, in a triple-zeta basis with diffuse functions (quadruple zeta for CCSD(T)), on ωB97X-D3(BJ) structures, with a shared spin–orbit shift and, unless the value is vertical, zero-point energy. A member may never have been made. Each ion has the lowest form that any start reached. Other isomers weren't searched for, and may lie lower. Thresholds of attachment aren't checked against measurements."], "members": [{"member": "e⁻ + Sn(NH2)2 → Sn(NH2)⁻ + NH2", "ωB97M-V": 2.7, "PBE0-D3(BJ)": 2.5, "r²SCAN-D4": 2.39, "B2GP-PLYP-D3(BJ)": 2.7, "CCSD(T)": 2.63}, {"member": "e⁻ + SnH(NH2)2 → SnH(NH2)⁻ + NH2", "ωB97M-V": 1.08, "PBE0-D3(BJ)": 1.03, "r²SCAN-D4": 0.98, "B2GP-PLYP-D3(BJ)": 1.06, "CCSD(T)": 1.02}, {"member": "e⁻ + SnH2(NH2)2 → SnH2(NH2)⁻ + NH2", "ωB97M-V": 1.36, "PBE0-D3(BJ)": 1.3, "r²SCAN-D4": 1.17, "B2GP-PLYP-D3(BJ)": 1.36, "CCSD(T)": 1.36}], "agreement": {"margin": 0.05, "all methods": {"on_each_member's_sign": {"agree": 3, "disagree": 0}, "on_each_pair's_order": {"agree": 3, "disagree": 0}}, "PBE0-D3(BJ) against ωB97M-V": {"on_each_member's_sign": {"agree": 3, "disagree": 0}, "on_each_pair's_order": {"agree": 3, "disagree": 0}, "mean_difference": -0.103, "mean_absolute_difference_as_percent_of_the_mean_size": 6.0, "mean_absolute_difference_in_changes_between_members_as_percent_of_their_mean_size": 9.3}, "r²SCAN-D4 against ωB97M-V": {"on_each_member's_sign": {"agree": 3, "disagree": 0}, "on_each_pair's_order": {"agree": 3, "disagree": 0}, "mean_difference": -0.2, "mean_absolute_difference_as_percent_of_the_mean_size": 11.7, "mean_absolute_difference_in_changes_between_members_as_percent_of_their_mean_size": 13.0}, "B2GP-PLYP-D3(BJ) against ωB97M-V": {"on_each_member's_sign": {"agree": 3, "disagree": 0}, "on_each_pair's_order": {"agree": 3, "disagree": 0}, "mean_difference": -0.00667, "mean_absolute_difference_as_percent_of_the_mean_size": 0.4, "mean_absolute_difference_in_changes_between_members_as_percent_of_their_mean_size": 1.2}, "CCSD(T) against ωB97M-V": {"on_each_member's_sign": {"agree": 3, "disagree": 0}, "on_each_pair's_order": {"agree": 3, "disagree": 0}, "mean_difference": -0.0433, "mean_absolute_difference_as_percent_of_the_mean_size": 2.5, "mean_absolute_difference_in_changes_between_members_as_percent_of_their_mean_size": 4.3}}}]}